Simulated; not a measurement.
{"formula": "Ti2ON2", "space_group": "P1", "property": "refractive index and optical absorption", "method": {"name": "r²SCAN by independent particles, moved to HSE06's gap, without excitons, local fields, phonons or spin–orbit coupling", "program": "dft", "known_error": "In our tests on 54 crystals with direct gaps over 1.2 eV, it missed the refractive index measured below the gap by 3% on average, while Abbe numbers were about a quarter too high, and absorption near the edge was often only half the measured."}, "notes": ["The onsets share the error of HSE06's gap. In our tests on 25 oxides of early transition metals to which it gave 2 to 4 eV, HSE06 missed the measured gap, mostly an edge of absorption, by 0.4 eV on average, and was usually too wide.", "The remaining notes are on the crystal's structure and ground state.", "The gap in r²SCAN is typically 20 to 30% too narrow, by our tests."], "caution": "Some of these results are doubtful; see the notes after them.", "structure": {"cell": {"a": 8.152, "b": 8.166, "c": 8.168, "alpha": 109.64, "beta": 109.36, "gamma": 109.34}, "sites": [["Ti", "1a", 0, 0, 0], ["Ti", "1a", 0.0066, 0.5114, 0.4991], ["Ti", "1a", 0.0389, 0.284, 0.8324], ["Ti", "1a", 0.2178, 0.2491, 0.5393], ["Ti", "1a", 0.2476, 0.0468, 0.7813], ["Ti", "1a", 0.2645, 0.5508, 0.2962], ["Ti", "1a", 0.2996, 0.8408, 0.0394], ["Ti", "1a", 0.4661, 0.803, 0.7546], ["Ti", "1a", 0.5017, 0.5783, 0.0769], ["Ti", "1a", 0.5156, 0.0874, 0.5799], ["Ti", "1a", 0.5618, 0.3053, 0.3326], ["Ti", "1a", 0.7148, 0.7567, 0.5475], ["Ti", "1a", 0.7447, 0.042, 0.2793], ["Ti", "1a", 0.7715, 0.5563, 0.7951], ["Ti", "1a", 0.8152, 0.3433, 0.0517], ["Ti", "1a", 0.9766, 0.8074, 0.2547], ["O", "1a", 0.2537, 0.593, 0.0643], ["O", "1a", 0.27, 0.5064, 0.5253], ["O", "1a", 0.2968, 0.0932, 0.0651], ["O", "1a", 0.4807, 0.3252, 0.5598], ["O", "1a", 0.5344, 0.0872, 0.8448], ["O", "1a", 0.7114, 0.543, 0.0214], ["O", "1a", 0.7695, 0.8217, 0.3404], ["O", "1a", 0.992, 0.2889, 0.568], ["N", "1a", 0.0267, 0.2756, 0.0677], ["N", "1a", 0.0333, 0.5958, 0.3037], ["N", "1a", 0.0336, 0.7691, 0.026], ["N", "1a", 0.2129, 0.7736, 0.7537], ["N", "1a", 0.2209, 0.9995, 0.5196], ["N", "1a", 0.3086, 0.3234, 0.8346], ["N", "1a", 0.4837, 0.4964, 0.2782], ["N", "1a", 0.4925, 0.8222, 0.5199], ["N", "1a", 0.5252, 0.0426, 0.3333], ["N", "1a", 0.5344, 0.8113, 0.0192], ["N", "1a", 0.7196, 0.7817, 0.8032], ["N", "1a", 0.7469, 0.2697, 0.2393], ["N", "1a", 0.7953, 0.3085, 0.7802], ["N", "1a", 0.8066, 0.5525, 0.5675], ["N", "1a", 0.9827, 0.0069, 0.7388], ["N", "1a", 0.9983, 0.0599, 0.2573]], "relaxed_in": "r²SCAN", "starting_structure": "a calculated one from the Materials Project"}, "values": {"refractive_index_at_long_wavelengths": 3.01, "electronic_permittivity": 9.04, "refractive_index_at_589_nm": 3.34, "refractive_index_at_589_nm_by_polarisation": {"at 44° from b": 3.27, "at 29° from a": 3.35, "at 45° from c": 3.41}, "birefringence_at_long_wavelengths": 0.086, "birefringence_at_589_nm": 0.14, "abbe_number": null, "onset_of_direct_absorption_at_1_per_μm_eV": 2.47, "onset_above_band_gap_eV": 0.46, "onset_of_direct_absorption_at_10_per_μm_eV": 2.92, "direct_absorption_at_589_nm_per_μm": 0.1, "efficiency_of_an_ideal_solar_cell_0.5_μm_thick_by_direct_absorption_percent": 12.4}, "ground_state": {"method": "r²SCAN", "program": "dft", "energy_above_hull_meV_per_atom": 63, "magnetic_order": "none"}, "notes_on_the_results": {"notes": ["Every transition is moved up by 0.76 eV, which makes the least direct gap 2.01 eV, as in HSE06. That is also its band gap.", "The transition across r²SCAN's least direct gap, at Γ, is forbidden or nearly so: its Kane energy 2|p|²/m is under 0.01 eV. The first transition at that point whose mean Kane energy is 1 eV or more lies 1.10 eV higher.", "Direct absorption that is under 1 per μm, but can still matter in a thick piece, begins at the least direct gap of 2.01 eV.", "Some polarisation reaches 1 per μm at 2.36 eV, and at 2.68 eV all of them do, a spread of 0.32 eV. The first polarisation lies at 47° from a and the last at 46° from b, 73° apart.", "Up to 9 eV, the mean ε₂, smoothed by 0.1 eV, has peaks of 12 at 4.1 eV and 9.0 at 7.5 eV.", "Light of 589 nm lies above the direct gap, so the index there is the real part of a complex one, which we haven't tested and which can change fast with the wavelength. The mean index rises by 0.3602 from 656 to 486 nm, for an Abbe number of 6.5, which doesn't count, since the crystal absorbs at or near those wavelengths.", "Sunlight (AM1.5G) offers 14.3 mA/cm² above the band gap of 2.01 eV, of which a film 500 nm thick on a mirror, with no reflection at its front, absorbs 7.9. With only the radiative loss of a perfect absorber with that gap, a film's efficiency would be 12.4%."]}, "run_times": {"this_property": ["HSE06 single point with band energies (40 atoms, 48 k-points, bands at 4 k-points): 70 s on 32 vCPUs (AMD EPYC).", "r²SCAN single point with independent-particle optics (40 atoms, 48 k-points, 340 bands, k·p interpolation between the k-points): 3.7 min on 16 vCPUs (Intel Xeon).", "r²SCAN single point with independent-particle optics (40 atoms, 48 k-points, 1 k-point for the optics, 129 empty bands): 53 s on 16 vCPUs (AMD EPYC).", "Together these used 1.8 vCPU-hours."]}}